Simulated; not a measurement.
{"formula": "Y8Ge3SeS4", "space_group": "R-3m", "property": "electric field gradients and quadrupole couplings", "method": {"name": "r²SCAN", "program": "dft", "known_error": "In our tests on 74 crystals, 83 quadrupole couplings of various elements lay typically 10% from the measured ones, and within 25% four times in five, though small ones can be far off."}, "notes": ["The gradients are for atoms at rest. Vzz is the tensor's principal value of largest size. A coupling is the size of eQVzz/h, for the isotope's tabulated quadrupole moment Q (Stone, IAEA, INDC(NDS)-0833, 2021). A site's number counts its element's sites in the structure's order."], "caution": "Some of these results are doubtful; see the notes after them.", "structure": {"cell": {"a": 8.102, "c": 19.711}, "sites": [["Y", "6c", 0, 0, 0.249], ["Y", "18h", 0.1629, 0.8371, 0.0838], ["Ge", "9d", 0.5, 0, 0.5], ["Se", "3b", 0, 0, 0.5], ["S", "3a", 0, 0, 0], ["S", "9e", 0.5, 0, 0]], "relaxed_in": "r²SCAN", "starting_structure": "a calculated one from the Alexandria database"}, "values": {"sites": {"Y1": {"Vzz_1e21_V_per_m2": 1.05, "asymmetry": 0.0}, "Y2": {"Vzz_1e21_V_per_m2": 4.15, "asymmetry": 0.31}, "Ge": {"Vzz_1e21_V_per_m2": 0.72, "asymmetry": 0.88, "isotope": "73Ge", "quadrupole_coupling_size_MHz": 3.41, "highest_NQR_line_MHz": 0.531}, "Se": {"Vzz_1e21_V_per_m2": 3.23, "asymmetry": 0.0}, "S1": {"Vzz_1e21_V_per_m2": -1.51, "asymmetry": 0.0, "Vzz_axis": "along c", "isotope": "33S", "quadrupole_coupling_size_MHz": 2.54, "highest_NQR_line_MHz": 1.27}, "S2": {"Vzz_1e21_V_per_m2": -1.85, "asymmetry": 0.21, "Vzz_axis": "at 34° to its shortest bond (to Y)", "isotope": "33S", "quadrupole_coupling_size_MHz": 3.11, "highest_NQR_line_MHz": 1.57}}}, "ground_state": {"method": "r²SCAN", "program": "dft", "energy_above_hull_meV_per_atom": 20, "magnetic_order": "none"}, "notes_on_the_results": {"notes": ["By Löwdin's projections, S1's p orbital along the axis of Vzz holds 1.59 electrons, and the two across it 1.59 each on average; S2's p orbital along the axis of Vzz holds 1.61 electrons, and the two across it 1.60 each on average. These counts move charge from anions to cations, so they compare only between sites with like neighbours, and to about 0.03 electron. In our tests an imbalance of under 0.2 electron followed the gradient poorly.", "At Y1, Y2, Ge and Se, a coarser mesh of k-points may change the gradient by up to a quarter, or by 0.04 × 10²¹ V/m² where it is small.", "Where the asymmetry is near 1, Vzz's sign and axis say little."]}, "run_times": {"this_property": ["r²SCAN single point with electric field gradients (16 atoms, 8×8×8 k-mesh): 19 s on 16 vCPUs (AMD EPYC).", "r²SCAN single point with electric field gradients (16 atoms, 6×6×6 k-mesh): 34 s on 4 vCPUs (AMD EPYC).", "r²SCAN single point (16 atoms, 676 k-points): 29 s on 16 vCPUs (AMD EPYC).", "Together these used 15 vCPU-minutes."]}}